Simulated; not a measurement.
{"formula": "BaMgGa2Al2", "space_group": "P-3m1", "property": "orbital make-up of the electronic states", "method": {"name": "r²SCAN, with Löwdin's projections of the states", "program": "our DFT code", "known_error": "In our tests on 61 crystals, our DFT code and VASP agreed within 0.05 eV on a centre and 1 point on a share nine times in ten, but another choice of orbitals often changes a share by 10 to 60% of itself, and typically moves a centre by 0.1 eV, or by 0.3 for an early metal's d and 0.7 for a metal's p."}, "notes": ["Our DFT code projects the states on free atoms' orbitals, made orthogonal by Löwdin's method, and our own script averages over energy, so counts and shares are approximate.", "A shell's centre is the mean energy of the middle 80% of its filled states, over all its element's atoms, and its marks are the means around their 10% and 90% points. Its count includes its share of the bonds, so a formally empty shell has one too.", "Energies are from the Fermi level, and states are counted down to −17 eV. A shell may have gaps between its marks, so its centre is a mean and needn't be a level. Weight in a distant band can pull a mark far out, and the centre too.", "Densities of states are of both spins, and are converged to about 5%, except beside narrow peaks and in dips. Those at the Fermi level are averaged over about 0.1 eV, so beside a steep edge they take in its tail.", "The rest of the states lies in shells that aren't named, such as most elements' outer s, or in no orbital, as between the atoms. Most metals' empty p shells aren't projected on, so their neighbours' counts and shares take in part of that weight.", "The empty d shell of Ba is projected on for the shares, and not for the counts.", "The d shell of Ba is wide enough to take in part of the neighbours' states, so its weight at the Fermi level can be too high.", "These states are calculated without spin–orbit coupling, which would split Ba 5p."], "values": {"filled_shells": {"Ba 5p": {"electrons_per_atom": 5.9, "centre_eV": -13.62, "lower_mark_eV": -13.8, "upper_mark_eV": -13.0}, "Ga 4s": {"electrons_per_atom": 1.2, "centre_eV": -6.29, "lower_mark_eV": -9.0, "upper_mark_eV": -1.9}, "Ga 4p": {"electrons_per_atom": 2.7, "centre_eV": -2.73, "lower_mark_eV": -6.7, "upper_mark_eV": -0.4}, "Al 3p": {"electrons_per_atom": 2.3, "centre_eV": -3.26, "lower_mark_eV": -8.0, "upper_mark_eV": -0.6}}, "states_at_the_fermi_level_per_eV_per_atom": 0.49, "mean_states_per_eV_per_atom_in_ranges_from_the_fermi_level": {"−1.5 to 0 eV": 0.43, "−0.3 to 0 eV": 0.51, "0 to 0.3 eV": 0.44, "0 to 1.5 eV": 0.38}, "shares_at_the_fermi_level_percent": {"Ga 4p": 36, "Ba 5d": 24, "Al 3p": 20, "Ga 4s": 5, "the rest": 16}, "states_at_the_fermi_level_per_eV_per_atom_of_its_element": {"Ba 5d": 0.69, "Ga 4s": 0.071, "Ga 4p": 0.52, "Al 3p": 0.29}}, "structure": {"cell": {"a": 4.55, "c": 7.759}, "sites": [["Ba", "1a", 0, 0, 0], ["Mg", "1b", 0, 0, 0.5], ["Ga", "2d", "1/3", "2/3", 0.3047], ["Al", "2d", "1/3", "2/3", 0.6742]], "relaxed_in": "r²SCAN", "starting_structure": "a calculated one from the Alexandria database"}, "ground_state": {"method": "r²SCAN", "program": "our DFT code", "energy_above_hull_meV_per_atom": 67, "magnetic_order": "none"}, "notes_on_the_results": {"notes": ["Within 1.5 eV of the Fermi level the density of states, per eV and atom and averaged over about 0.1 eV, is highest (0.53) at +1.25 eV. Within 1.5 eV of the Fermi level it is lowest (0.27) at +0.50 eV."]}, "run_times": {"this_property": ["Our DFT code, r²SCAN single point with density of states, 2 runs (6 atoms, 405 k-points, 2,601-point k-mesh for the density of states): 10 to 12 s each on 16 vCPUs (AMD EPYC).", "Of these, the runs added for the analysis of the shells (methods run: r²SCAN) used 2.7 vCPU-minutes.", "Of these, the runs added for the analysis of the Fermi level (methods run: r²SCAN) used 3.2 vCPU-minutes.", "A calculation may also rest on runs that weren't added for it."]}}